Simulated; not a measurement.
{"formula": "La2Mg3Ni2Zn", "space_group": "Cm", "property": "plasma frequency and Fermi velocity", "method": {"name": "r²SCAN", "program": "The DFT code and BoltzTraP2 26.3.1", "known_error": "In our tests on 28 metals, its plasma frequencies missed the measured ones by 13% in the median and were mostly too high, most of all in the magnets Fe and FeSn, at 1.7 and 2.6 times the measured."}, "notes": ["BoltzTraP2 interpolated the bands from 2431 irreducible k-points. The sums over the Fermi surface are at 300 K, without spin–orbit coupling. The plasma frequency is Drude's, unscreened. All electrons are taken to have one mean free path λ, which isn't calculated. Correlations that make electrons heavier are left out."], "values": {"plasma_frequency_eV": 3.19, "rms_fermi_velocity_1e5_m_per_s": 3.84, "resistivity_times_mean_free_path_1e-16_ohm_m2": 20.0, "lowest_plasma_frequency_eV": 2.31, "highest_plasma_frequency_eV": 4.1, "resistivity_times_mean_free_path_along_best_axis_1e-16_ohm_m2": 12.8, "resistivity_times_mean_free_path_along_worst_axis_1e-16_ohm_m2": 34.4}, "structure": {"cell": {"a": 9.958, "b": 4.24, "c": 8.023, "beta": 89.98}, "sites": [["La", "2a", 0, 0, 0], ["La", "2a", 0.109, 0, 0.477], ["Mg", "2a", 0.3894, 0, 0.2886], ["Mg", "2a", 0.3958, 0, 0.6847], ["Mg", "2a", 0.7094, 0, 0.796], ["Ni", "2a", 0.2653, 0, 0.9965], ["Ni", "2a", 0.8314, 0, 0.4787], ["Zn", "2a", 0.7118, 0, 0.1822]], "relaxed_in": "r²SCAN", "starting_structure": "a calculated one from the Open Quantum Materials Database"}, "ground_state": {"method": "r²SCAN", "program": "dft", "energy_above_hull_meV_per_atom": 6, "magnetic_order": "none"}, "notes_on_the_results": {"notes": ["The plasma frequency is 4.10 eV along b, 2.90 at 12° from c and 2.31 at 12° from the normal to the bc plane, with a root mean square of 3.19. On their own k-mesh, these sums have 0.56 states per eV and atom at the Fermi level.", "The resistivity times λ is 12.8 × 10⁻¹⁶ Ω m² along b, 23.2 at 12° from c and 34.4 at 12° from the normal to the bc plane, with a harmonic mean of 20.0."]}, "run_times": {"this_property": ["r²SCAN single point with band energies, 8 runs (8 atoms, 288 k-points): from 12 s (bands at 124 k-points) to 56 s (bands at 1,216 k-points) on 16 vCPUs, summing to 4.2 min.", "BoltzTraP2, band interpolation and Boltzmann transport, 4 runs (8 atoms, 5 bands): from 3 s (124 irreducible k-points) to 24 s (2,431 irreducible k-points) on 4 vCPUs (Intel Xeon), summing to 35 s.", "Together these used 70 vCPU-minutes."]}}